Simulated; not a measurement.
{"formula": "BaLa2In2O7", "space_group": "P4_2/mnm", "property": "point defect", "of": {"defect": "K on Ba's site"}, "method": {"name": "r²SCAN supercell at one k-point, searched from several starting structures in PBEsol, corrected for its size, and set against HSE06's band edges", "program": "VASP 6.6.1, with our DFT code for the band edges and the permittivity, and pydefect 0.10.1 for the correction", "known_error": "Twenty-four acceptors' levels were 0.26 eV from measured ones on average, and mostly too deep, and localised holes were up to 0.8 eV too deep; formation energies were 0.5 eV off for Schottky and Frenkel pairs, nearly all in halides, and a like calculation of neutral oxygen vacancies was 0.8 eV off."}, "notes": ["Charges from +1 to −1 were calculated, in a supercell of 96 atoms whose images lie 8.4 Å apart. There, at one mean-value k-point, away from Γ, VASP relaxed ten defect structures with PBEsol, and then, with r²SCAN, the best at each charge that the defect held. A relaxation stops, often at its first step in the second functional, once it is predicted to gain under 4 meV more in the first or 8 meV in the second, and that gain is counted. One that runs out of steps may have up to 50 meV left. The size correction (after Kumagai and Oba) uses a static permittivity of 22.", "The remaining notes are on the crystal's structure and ground state.", "The gap in r²SCAN is typically 20 to 30% too narrow, by our tests."], "caution": "Some of these results are doubtful; see the notes after them.", "structure": {"cell": {"a": 5.942, "c": 20.798}, "sites": [["Ba", "4f", 0.2421, 0.2421, 0], ["La", "8j", 0.2257, 0.2257, 0.1846], ["In", "8j", 0.2424, 0.2424, 0.3989], ["O", "4e", 0, 0, 0.0914], ["O", "4e", 0, 0, 0.3679], ["O", "4g", 0.2969, 0.7031, 0], ["O", "8h", 0, 0.5, 0.1131], ["O", "8j", 0.3136, 0.3136, 0.29]], "relaxed_in": "r²SCAN", "starting_structure": "a measured one from the Crystallography Open Database"}, "values": {"host_band_gap_eV": 4.08, "stable_charges": [0, -1], "further_charges_may_be_stable": true, "transition_levels": [{"charges": "0/-1", "above_valence_band_eV": 0.6, "below_conduction_band_eV": 3.48, "kind": "hole localised at the defect"}], "formation_energy_with_fermi_level_at_valence_band_top_eV": {"+1": 1.68, "0": 1.43, "-1": 2.03}, "formation_energy_with_fermi_level_in_mid_gap_eV": -0.01, "growth_for_these_energies": {"favours_the_defect": "most", "chemical_potentials_from_elements_at_0_K_eV": {"K": -1.93, "Ba": -4.72}, "in_equilibrium_with": ["O₂ gas at 1000 K and 1 bar", "solid LaInO₃ from the Materials Project", "solid La₂O₃ from the Materials Project", "solid KInO₂ from the Materials Project"]}, "unpaired_electrons": {"0": 1, "-1": 0}, "capture_of_a_carrier": {"charge_before": 0, "captures": "electron", "zero_phonon_line_eV": 3.48, "relaxation_energy_eV": 1.01, "mean_phonon_energy_meV": 46, "huang_rhys_factor": 22.2, "classical_barrier_to_nonradiative_capture_eV": 1.51, "emission_peak_if_radiative_eV": 2.47, "emission_width_at_300_K_eV": 0.6}}, "ground_state": {"method": "r²SCAN", "program": "our DFT code", "energy_above_hull_meV_per_atom": 0, "magnetic_order": "none"}, "notes_on_the_results": {"notes": ["Aligned by the mean electrostatic potential, HSE06's valence-band top lies 0.65 eV below r²SCAN's, and its conduction-band bottom 0.17 eV above r²SCAN's, whose gap is 3.27 eV with the supercell's settings. Unless it is said below, a deep level stays put while those edges move, so its depth changes by that edge's shift.", "At the level (0/−1) the hole is localised on a single O (one with 3 Ba, 2 In and 1 K neighbours). Its energy is taken from the orbital that it empties, in the distorted cell with that orbital filled, since r²SCAN would spread it out, and moves with the valence-band top from r²SCAN to HSE06. It isn't known whether the defect can turn positive, since no starting structure put a second hole into the first one's distortion.", "At a charge of −1, it has 12 O at 2.90 to 3.52 Å, where Ba had 12 O at 2.76 to 3.50 Å. At a charge of 0 the defect has the localised hole. 80% of its orbital is on one O. The O's 2 bonds to In, of 2.11 Å, lengthen by 0.13 Å, its 3 bonds to Ba, of 2.75 to 3.25 Å, change by between −0.05 and +0.21 Å, and its bond to K, of 2.93 Å, shortens by 0.06 Å.", "At a charge of +1 it or the atoms near it can rearrange, but the best such structure that was found misses being stable by 0.25 eV where it comes nearest: it has 10 O at 2.58 to 3.21 Å, where Ba had 10 O at 2.76 to 3.22 Å, and lies 0.3 Å off the site, and 2 O atoms have moved 1.0 Å off their sites, and two O have formed a bond of 1.54 Å.", "At a charge of 0 the defect can capture an electron from the conduction-band bottom, which frees 3.48 eV. The atoms then move, by 3.2 amu^½ Å in mass-weighted distance, and give 1.01 eV to phonons, so the emission peaks at 2.47 eV. Of that relaxation, 0.19 eV is the correction for the cell's size, mostly for the ions' polarisation beyond it. The motion and its forces are only those within the cell. By the forces that set off that motion, the phonons' mean energy is 46 meV, and so the Huang–Rhys factor is 22. That makes the band 0.51 eV wide at half its height in the cold, and 0.60 eV at 300 K. The two states' parabolas cross 1.5 eV up, which is the classical barrier to capture without light. Any error in HSE06's gap passes into these energies. Stiff modes rule the phonons' mean energy, so the Huang–Rhys factor is a lower bound. In our tests in GaN, this method's emission peaks were 0.15 to 0.9 eV too low.", "By this method a hole also traps itself in the perfect crystal, by 0.32 eV, so no more than the rest of its depth binds it to the defect.", "O₂ is taken as no richer than at 1000 K and 1 bar, and all else is at 0 K. With the Fermi level less than 2.05 eV below the conduction-band bottom its energy is below zero, so it would form until it had pushed the Fermi level back.", "Only the nearest neighbours are listed, so longer bonds may be left out. HSE06 often makes so wide a gap too narrow, by a few tenths of an eV or, in the widest, by over 2 eV, so levels may lie further from one edge or both than is given, and one just inside the true gap may be missed. The edges' error also passes into the formation energies of charged states, and of those with a shallow or localised carrier."]}, "run_times": {"this_property": ["Our DFT code, r²SCAN single point (48 atoms, 16 k-points): 24 s on 4 vCPUs (AMD EPYC).", "Our DFT code, HSE06 single point with band energies (48 atoms, 16 k-points, bands at 1 k-point): 5.1 min on 32 vCPUs (AMD EPYC).", "Our DFT code, r²SCAN single point with band energies (48 atoms, 36 k-points, bands at 4 k-points): 16 s on 16 vCPUs (AMD EPYC).", "Our DFT code, r²SCAN DFPT Γ-point phonons, permittivity and Born charges with their ground state (48 atoms, 16 k-points, further k-points of its own for the field's response): 3.8 min on 16 vCPUs (AMD EPYC).", "pydefect, finite-size charge corrections, 18 runs: 2 to 7 s each on 4 vCPUs, summing to 58 s.", "Its runs, timed or not, include those on the perfect crystal, and any on an element, but not those behind its hull of competing phases."]}}